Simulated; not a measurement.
{"formula": "K2AgVS4", "space_group": "Fddd", "property": "the band gap in LAK, TASK, mTASK or HLE17, semilocal stand-ins for a hybrid", "method": {"name": "a meta-GGA made for gaps, starting from the crystal as relaxed in r²SCAN+rVV10", "program": "VASP 6.6.1", "settings": {"functional": "mTASK"}, "run_in": "mTASK", "in_general": "Each meta-GGA is self-consistent on the ground state's structure and magnetic order, without spin–orbit coupling. In our tests against measured gaps, mean errors for s–p semiconductors and wide-gap insulators were: TASK +0.1 and −0.5 eV, mTASK +0.4 and +0.5, LAK −0.2 and −2.4, HLE17 −0.3 and −1.7, and r²SCAN −0.6 and −2.5. All were low for oxides with empty d shells, and TASK averaged −0.7 in oxides and fluorides. VASP gives the levels, and our own scripts find the band edges. Any check in GPAW calls Libxc through a wrapper of our own for LAK and HLE17, and makes some of its PAW files afresh."}, "structure": {"origin_choice": 2, "cell": {"a": 5.765, "b": 12.811, "c": 21.943}, "sites": [["K", "16g", 0.125, 0.125, 0.443], ["Ag", "8a", 0.125, 0.125, 0.125], ["V", "8b", 0.125, 0.125, 0.625], ["S", "32h", 0.0787, 0.2733, 0.9332]], "relaxed_in": "r²SCAN+rVV10", "starting_structure": "a measured one from the Crystallography Open Database"}, "values": {"band_gap_in_mTASK_in_eV": 1.99, "excess_of_the_least_direct_gap_over_the_band_gap_in_mTASK_in_eV": 0.06}, "notes_on_the_results": {"notes": ["Band gap in mTASK, by VASP, on the structure that r²SCAN+rVV10 gave: 1.99 eV, indirect, from a point near k = (0.5, 0, 0) to the zone-boundary point k = (0, 0, 1). The least direct gap is 2.05 eV, at a point near k = (0.5, 0, 0). Here k is in the reciprocal axes of the conventional cell.", "Band gap in r²SCAN+rVV10 itself, by our DFT code in the ground state: 1.53 eV, indirect, from a point near k = (0.49, 0, 0) to Γ."]}, "run_times": {"this_calculation": ["VASP, mTASK ground state and band-edge search (16 atoms, 32 k-points): 14 min on 16 vCPUs (AMD EPYC)."]}}